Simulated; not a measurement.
{"formula": "CdO", "space_group": "Fm-3m", "property": "point defect", "of": {"defect": "Mg on Cd's site"}, "method": {"name": "r²SCAN supercell at one k-point, searched from several starting structures in PBEsol, relaxed in VASP, given its energies by single points in our DFT code, corrected for its size, and set against HSE06's band edges, with VASP's changes of energy in a larger supercell of 128 atoms", "program": "VASP 6.6.1 for the supercells' structures, with our DFT code for their energies, our DFT code for the band edges and the permittivity, and pydefect 0.10.1 for the correction", "known_error": "This sort of defect wasn't checked systematically, but donors' levels deeper than 0.1 eV were 0.4 eV from measured ones on average, and anion vacancies' 0.6 eV; formation energies were 0.5 eV off for Schottky and Frenkel pairs, nearly all in halides, and a like calculation of neutral oxygen vacancies was 0.8 eV off; those tests had no larger supercell and no host whose gap r²SCAN closes. All those tests but the oxygen vacancies' had VASP's energies for the supercells, and not our DFT code's. The cells weren't relaxed again in our DFT code, which would usually change the energies only slightly."}, "notes": ["O₂ is taken as no richer than at 1000 K and 1 bar, and all else is at 0 K.", "An electron that might trap itself beside it wasn't sought. Only the nearest neighbours are listed, so longer bonds may be left out.", "The remaining notes are on the crystal's structure and ground state.", "The gap of an oxide of Zn, Cd, In or tetravalent Sn in r²SCAN is often half the real one."], "caution": "The crystal's structure or ground state is in some doubt; see the notes after the results.", "values": {"host_band_gap_eV": 0.9, "stable_charges": [0], "transition_levels": [], "formation_energy_with_fermi_level_at_valence_band_top_eV": {"+2": 0.96, "0": 0.53}, "formation_energy_with_fermi_level_in_mid_gap_eV": 0.53, "growth_for_these_energies": {"favours_the_defect": "most", "chemical_potentials_from_elements_at_0_K_eV": {"Mg": -3.43, "Cd": 0.0}, "in_equilibrium_with": ["solid MgO from the Materials Project"]}}, "structure": {"cell": {"a": 4.706}, "sites": [["Cd", "4a", 0, 0, 0], ["O", "4b", 0.5, 0.5, 0.5]], "relaxed_in": "r²SCAN", "starting_structure": "a measured one from the Crystallography Open Database"}, "ground_state": {"method": "r²SCAN", "program": "our DFT code", "energy_above_hull_meV_per_atom": 0, "magnetic_order": "none"}, "notes_on_the_results": {"notes": ["Charges from +2 to −2 were calculated, in a supercell of 54 atoms whose images lie 10.0 Å apart. There, at one mean-value k-point, away from Γ, VASP relaxed 15 defect structures with PBEsol, and then, with r²SCAN, the best at each charge that the defect held. A relaxation stops, often at its first step in the second functional, once it is predicted to gain under 4 meV more in the first or 8 meV in the second, and that gain is counted. One that runs out of steps may have up to 50 meV left. The size correction (after Kumagai and Oba) uses a static permittivity of 17.4. That permittivity may not be converged.", "Aligned by the mean electrostatic potential, HSE06's valence-band top lies 0.71 eV below r²SCAN's, and its conduction-band bottom 0.13 eV above r²SCAN's, whose gap is 0.06 eV with the supercell's settings. Unless it is said below, a deep level stays put while those edges move, so its depth changes by that edge's shift.", "The formation energies and levels are from single points in our DFT code with r²SCAN, at the same k-point, on the structures that VASP relaxed: the perfect cell's and the defect's at charges of +2 and 0. The elements' energies are our DFT code's too, as the chemical potentials are. The structures, the spins, the orbitals that decide which states count and the changes in the larger supercell are VASP's. So are r²SCAN's own gap and band edges above.", "With r²SCAN, VASP also relaxed the states that are stable or nearly so in a larger supercell, of 128 atoms whose images lie 13.3 Å apart, and corrected them likewise. That changed their energies by −0.02 eV at 0. The results include those changes, while the structures and any other state's energy are the first cell's. Counting from the valence-band top, the first cell alone gave no level in the gap.", "The defect is neutral at every Fermi level, with no level in the gap. No positive state was found to be stable in the gap (though the crossing (+2/0) lies only 0.22 eV inside the valence band).", "At a charge of 0, it has 6 O at 2.22 Å, where Cd had 6 O at 2.35 Å.", "At a charge of +2 it or the atoms near it can rearrange, but the best such structure that was found misses being stable by 0.43 eV where it comes nearest: it has 6 O at 2.02 to 2.38 Å, where Cd had 6 O at 2.35 Å, and lies 0.4 Å off the site, and 2 O atoms have moved 0.9 Å towards the defect's site.", "The remaining notes are on the crystal's structure and ground state.", "Learned potentials relaxed some other structures of this formula and put them higher, and DFT didn't calculate them, so one may still be lower."]}, "run_times": {"this_property": ["Our DFT code, r²SCAN single point, 5 runs: from 4 s (2 atoms, 7×7×7 k-mesh) to 17 s (54 atoms, 1 k-point) on 4 vCPUs, summing to 46 s.", "Our DFT code, r²SCAN single point with band energies, 3 runs (2 atoms): from 6 s (10×10×10 k-mesh, bands at 5 k-points) to 7 s (10×10×10 k-mesh, bands at 146 k-points) on 4 vCPUs (Intel Xeon), summing to 19 s.", "Our DFT code, HSE06 single point (2 atoms, 8×8×8 k-mesh): 4 s on 16 vCPUs (AMD EPYC).", "Our DFT code, r²SCAN DFPT Γ-point phonons, permittivity and Born charges with their ground state (2 atoms, 10×10×10 k-mesh, further k-points of its own for the field's response): 27 s on 4 vCPUs (Intel Xeon).", "pydefect, finite-size charge corrections, 15 runs: 2 to 3 s each on 4 vCPUs, summing to 36 s.", "Its runs, timed or not, include those on the perfect crystal, and any on an element, but not those behind its hull of competing phases."]}}